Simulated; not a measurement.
{"formula": "ScCu8Au3", "space_group": "P3m1", "property": "Mössbauer parameters", "of": {"nucleus": "197Au"}, "method": {"name": "r²SCAN", "program": "dft", "known_error": "Those of linear gold(I) were 11 to 38% too small, and those of square-planar gold(III) up to 1.9 mm/s off, most of all where the measured one is near zero."}, "notes": ["Spin–orbit coupling is left out, which can move the gradients at and beside Au. In our tests it moved some heavy elements' by next to nothing, and Bi's in Bi₂Se₃ by over half."], "structure": {"cell": {"a": 4.885, "c": 7.898}, "sites": [["Sc", "1a", 0, 0, 0], ["Cu", "1b", "1/3", "2/3", 0.0621], ["Cu", "1b", "1/3", "2/3", 0.5635], ["Cu", "3d", 0.1646, 0.8354, 0.3141], ["Cu", "3d", 0.5024, 0.4976, 0.8089], ["Au", "1a", 0, 0, 0.6304], ["Au", "1c", "2/3", "1/3", 0.118], ["Au", "1c", "2/3", "1/3", 0.4967]], "relaxed_in": "r²SCAN", "starting_structure": "a calculated one from the Alexandria database"}, "values": {"sites": {"Au1": {"isomer_shift_mm_per_s": null, "quadrupole_splitting_mm_per_s": 0.36, "Vzz_1e21_V_per_m2": 3.4, "asymmetry": 0, "Vzz_axis": "along c (towards a neighbouring Sc)"}, "Au2": {"isomer_shift_mm_per_s": null, "quadrupole_splitting_mm_per_s": -0.55, "Vzz_1e21_V_per_m2": -5.15, "asymmetry": 0, "Vzz_axis": "along c (towards a neighbouring Au)"}, "Au3": {"isomer_shift_mm_per_s": null, "quadrupole_splitting_mm_per_s": 0.21, "Vzz_1e21_V_per_m2": 1.95, "asymmetry": 0, "Vzz_axis": "along c (towards a neighbouring Au)"}}}, "ground_state": {"method": "r²SCAN", "program": "dft", "energy_above_hull_meV_per_atom": 80, "magnetic_order": "none"}, "notes_on_the_results": {"notes": ["The parameters are for atoms at rest. Velocities are for the γ ray of 77.3 keV. The splitting has the sign of eQVzz, for the ground level's tabulated quadrupole moment Q of +547 mb (Stone, IAEA, INDC(NDS)-0833, 2021). A site's number counts its element's sites in the structure's order.", "At Au1 the isomer shift comes out as +1.21 mm/s.", "At Au2 the isomer shift comes out as +1.84 mm/s.", "At Au3 the isomer shift comes out as +0.25 mm/s.", "By Löwdin's projections in the DFT code, Au1's d orbitals hold 9.73 electrons, and dxy + dx²−y² − (dxz + dyz)/2 − dz² is +0.03, with z along the axis of Vzz; Au2's d orbitals hold 9.69 electrons, and dxy + dx²−y² − (dxz + dyz)/2 − dz² is −0.01, with z along the axis of Vzz; Au3's d orbitals hold 9.76 electrons, and dxy + dx²−y² − (dxz + dyz)/2 − dz² is 0.00, with z along the axis of Vzz. These counts move charge from anions to cations, so they compare only between sites with like neighbours, and to about 0.03 electron. A positive imbalance makes Vzz more positive, but uneven p orbitals, which aren't counted, often outweigh it.", "The isomer shift is against a source in Pt, from the density at the nucleus by a straight line that is fitted to the measured shifts of 12 sites. It misses those by nearly a fifth of their range, so the shift isn't given as a value."]}, "run_times": {"this_property": ["r²SCAN single point with electric field gradients (12 atoms, 1,352 k-points): 1.9 min on 4 vCPUs (Intel Xeon).", "r²SCAN single point with electric field gradients on a coarser k-mesh as a check (12 atoms, 700 k-points): 2.0 min on 4 vCPUs (Intel Xeon).", "r²SCAN single point (12 atoms, 700 k-points): 2.2 min on 4 vCPUs (Intel Xeon).", "Together these used 25 vCPU-minutes."]}}